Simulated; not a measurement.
{"formula": "CuZnGaSe3", "space_group": "Cm", "property": "point defect", "of": {"defect": "Zn vacancy"}, "method": {"name": "HSE06 supercell at one k-point, with the atoms held where r²SCAN left them after a search in PBEsol, and corrected for its size", "program": "VASP 6.6.1, with our DFT code for the band gap and the permittivities, our DFT code for the step to the valence-band top, and pydefect 0.10.1 for the correction", "known_error": "This sort of defect wasn't checked systematically, but donors' levels deeper than 0.1 eV were 0.3 eV from measured ones on average, and anion vacancies' 0.5 eV. Any check of this hybrid's levels against measurement, here or in the notes, used r²SCAN's step from the supercell's highest filled level to the valence-band top. None was repeated with the hybrid's own step, which is used here. That step is calculated in our DFT code, and is taken to be the same in VASP."}, "notes": ["Charges from +2 to −2 were calculated, in a supercell of 48 atoms whose images lie 9.7 Å apart. There, at one mean-value k-point, away from Γ, VASP relaxed 26 defect structures with PBEsol, and then, with r²SCAN, the best at each charge that the defect held. A relaxation stops, often at its first step in the second functional, once it is predicted to gain under 4 meV more in the first or 8 meV in the second, and that gain is counted. One that runs out of steps may have up to 50 meV left. The size correction (after Kumagai and Oba) uses a static permittivity of 10.3 to 10.9 by axis, from our DFT code's perturbation theory with r²SCAN. That functional gives this crystal a direct gap of only 0.43 eV, so the permittivity is a rough one, from a coarse k-mesh that avoids the points of high symmetry.", "At a charge of 0 or above, the vacancy's holes can bond the anions around it in many ways. So further starting structures brought those anions together, or moved one towards the empty site. The most promising new structures, if any, were also relaxed in r²SCAN, and count where it finds them clearly lower. A still lower one isn't ruled out.", "The remaining notes are on the crystal's structure and ground state.", "r²SCAN puts Cu's and Ag's filled d levels too high, so such a compound's gap is typically 0.6 to 1.1 eV too narrow, and can close."], "caution": "Some of these results are doubtful; see the notes after them.", "values": {"host_band_gap_eV": 1.19, "stable_charges": [0, -1, -2], "further_charges_may_be_stable": true, "transition_levels": [{"charges": "0/-1", "above_valence_band_eV": null, "below_conduction_band_eV": null}, {"charges": "-1/-2", "above_valence_band_eV": null, "below_conduction_band_eV": null}]}, "structure": {"cell": {"a": 13.153, "b": 3.971, "c": 5.63, "beta": 115.33}, "sites": [["Cu", "2a", 0, 0, 0], ["Zn", "2a", 0.3358, 0, 0.3422], ["Ga", "2a", 0.6635, 0, 0.6838], ["Se", "2a", 0.1636, 0, 0.4212], ["Se", "2a", 0.4996, 0, 0.763], ["Se", "2a", 0.8347, 0, 0.0857]], "relaxed_in": "r²SCAN", "starting_structure": "a calculated one from the Materials Project"}, "ground_state": {"method": "r²SCAN", "program": "our DFT code", "energy_above_hull_meV_per_atom": 15, "magnetic_order": "none"}, "notes_on_the_results": {"notes": ["VASP then ran HSE06 on three of the defect's structures and on the perfect cell, with the atoms held. Those are the states that were stable in r²SCAN or might become so, and the hybrid hasn't tested any other charge. The valence-band top is the perfect cell's highest level, moved by HSE06's own step from its k-point to the true top, and the gap of 1.2 eV is HSE06's by our DFT code. The step from the perfect cell's highest filled level to the valence-band top is 0.52 eV, by two HSE06 runs in our DFT code on r²SCAN's structures: the perfect supercell at its one k-point, and the crystal's own cell on a k-mesh. Having only one k-point shifts that level, usually downwards through the exact exchange, and counting the step from it cancels that error.", "A hybrid can put a charge's structures and spins in another order than r²SCAN does, and tends to favour bonds between anions. So any other one that r²SCAN had relaxed was to be repeated too, if by r²SCAN's differences of energy it would come within 0.2 eV of being stable in HSE06, within 0.5 eV at a charge that HSE06 hadn't yet run, or within 0.8 eV where it has more such bonds than r²SCAN's choice. None came so near.", "As the Fermi level rises through the gap, the defect's charge goes from 0 to −1, then −2. (0/−1) isn't settled: at a charge of 0, a further hole may well be held like the one before it, but this method can't show by how much. It isn't known whether the defect can turn positive.", "At a charge of −2, its 4 nearest Se (at first 2.43 to 2.49 Å away) move about 0.15 Å inwards. At a charge of −1, with one unpaired electron and 64% of the atoms' spin on three Cu and two Se, its 4 nearest Se (at first 2.43 to 2.49 Å away) move about 0.15 Å inwards.", "These further numbers aren't settled. By HSE06's own states, at 0, −1 and −2, (0/−1) lies 0.30 eV inside the valence band. The energy of a hole in a wide orbital depends on the cell. At its one k-point, the perfect crystal's highest filled level lies 0.52 eV below the valence-band top, and the hole gains up to 0.12 eV by exchange with itself.", "The study in r²SCAN has these doubts, which the hybrid hasn't tested. With the Fermi level at the conduction-band bottom, Cu on Zn's site and a distant vacancy of Cu together cost 0.6 eV less, so there this vacancy may turn into such a pair.", "Separate calculations, on this crystal or similar ones, suggest that, at a charge of 0 or −1, the vacancy may have a lower structure than this search found, in which an atom of another element has left its own site for the empty one. So the values that this is estimated to change most aren't given, and others may be off by some tenths of an eV. The other values and notes are for the structures that were found, which may persist behind a barrier that wasn't calculated."]}, "run_times": {"this_property": ["Our DFT code, r²SCAN single point (6 atoms, 64 k-points): 9 s on 4 vCPUs (AMD EPYC).", "Our DFT code, HSE06 single point with band energies (6 atoms, 135 k-points, bands at 3 k-points): 2.0 min on 16 vCPUs (AMD EPYC).", "Our DFT code, r²SCAN single point with band energies (6 atoms, 135 k-points, bands at 4 k-points): 13 s on 4 vCPUs (AMD EPYC).", "Our DFT code, r²SCAN DFPT permittivity and Born charges with their ground state (6 atoms, 72 k-points): 1.7 min on 16 vCPUs (AMD EPYC).", "Our DFT code, r²SCAN DFPT Γ-point phonons with their ground state (6 atoms, 72 k-points): 6.8 min on 16 vCPUs (AMD EPYC).", "pydefect, finite-size charge corrections, 29 runs: 2 to 4 s each on 4 vCPUs, summing to 71 s.", "Our DFT code, HSE06 single point of the perfect supercell for the step to the valence-band top (48 atoms, 1 k-point): 64 s on 16 vCPUs (Intel Xeon).", "Our DFT code, HSE06 single point with band edges for the step to the valence-band top (6 atoms, 175 k-points): 54 s on 16 vCPUs (Intel Xeon).", "Its runs, timed or not, include those on the perfect crystal, and the semilocal search for the defect's structures."]}}